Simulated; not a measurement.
{"formula": "RbCrVS3", "space_group": "P2_1/m", "property": "band gap", "method": {"name": "HSE06, without phonons or spin–orbit coupling", "program": "dft", "known_error": "In our tests on 44 magnetic insulators of 3d metals, HSE06 missed the measured gap, mostly an edge of absorption, by 0.7 eV on average, and was usually too wide."}, "notes": ["Whether the gap is direct is judged in the zone of the magnetic cell, which is twice as large as the crystal's primitive cell and folds its bands.", "HSE06 can open a false gap in a magnetic chalcogenide, pnictide or intermetallic compound of V, Cr, Fe, Co or Ni that is really a metal, or make a real gap far too wide: in one of our tests three times the measured one.", "The remaining notes are on the crystal's structure and ground state.", "A non-collinear magnetic order, of which none was calculated, may be lower.", "r²SCAN can choose the wrong magnetic order, or give one to a crystal that really has none."], "caution": "Some of these results are doubtful; see the notes after them.", "values": {"band_gap_eV": 0.23, "gap_type": "indirect", "least_direct_gap_eV": 0.87}, "structure": {"cell": {"a": 8.368, "b": 3.566, "c": 9.468, "beta": 112.5}, "sites": [["Rb", "2e", 0.0018, 0.25, 0.2584], ["Cr", "2e", 0.5622, 0.25, 0.3971], ["V", "2e", 0.5002, 0.25, 0.8636], ["S", "2e", 0.2579, 0.25, 0.6273], ["S", "2e", 0.3219, 0.25, 0.0048], ["S", "2e", 0.6475, 0.25, 0.675]], "relaxed_in": "r²SCAN", "starting_structure": "a calculated one from the Alexandria database"}, "ground_state": {"method": "r²SCAN", "program": "dft", "energy_above_hull_meV_per_atom": 41, "band_gap_eV": 0.11, "magnetic_order": "antiferromagnetic"}, "notes_on_the_results": {"notes": ["HSE06's state is the lower of two that were found with the d or f orbitals filled differently, by 4 meV per atom.", "The remaining notes are on the crystal's structure and ground state.", "Against the structure on which the magnetic orders were first compared, the lowest one's relaxation strains the crystal by up to 2.1% and shifts atoms by up to 0.08 Å.", "Calculated moments can open a gap as narrow as this crystal's in one that is really a metal, as r²SCAN's do in TaSe₂, though a real gap may also be wider."]}, "run_times": {"this_property": ["HSE06 single point with band energies (24 atoms, 18 k-points, bands at 10 k-points, spin-polarised): 2.1 min on 16 vCPUs (Intel Xeon).", "HSE06 single point with band energies, 4 runs (24 atoms, 18 k-points, spin-polarised): from 2.0 min (bands at 10 k-points) to 2.3 min (bands at 14 k-points) on 32 vCPUs (Intel Xeon), summing to 8.4 min.", "PBEsol+U single point, 2 runs (24 atoms, 6 k-points, spin-polarised): 14 to 25 s each on 4 vCPUs (Intel Xeon).", "PBEsol+U search for the lowest filling of the orbitals (24 atoms, 6 k-points, spin-polarised, light settings): 6.8 min on 4 vCPUs (Intel Xeon).", "Together these used 5.5 vCPU-hours."]}}